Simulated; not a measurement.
{"formula": "Nb6Sn5", "space_group": "Immm", "property": "surface energy and work function", "of": {"face": "(0 1 3)", "terminations": ["Nb, with Nb2Sn6 at 0.11 Å beneath it as cut", "2 Sn, with Nb at 0.39 Å beneath it as cut"]}, "method": {"name": "r²SCAN on a slab", "program": "dft", "known_error": "In our r²SCAN tests, work functions were 0.2 eV too low on average and up to 0.7 (37 faces of 16 crystals), and five elements' mean surface energies within 21% of measurement; compounds' are untested."}, "notes": ["The surface stress is rough: in our test on one face of a metal, it went from 0.8 to 1.9 N/m with the mesh and the thickness.", "The slab's two sides differ, so its energy and stress are their means, and any pair of numbers is in the order of the terminations.", "The slab is bare and stoichiometric. A learned potential (PET-OMat) chose its cut and starting positions, from which r²SCAN relaxed it, with its middle held. A reconstruction may have been missed, and no other thickness was tried.", "The values leave out spin–orbit coupling."], "values": {"mean_surface_energy_J_per_m2": 1.48, "work_function_eV": [4.23, 4.46], "mean_tensile_surface_stress_averaged_over_directions_N_per_m": 2.0, "outer_atoms_move_out_from_slab_middle_A": [{"Nb": -0.31}, {"Sn": {"least": 0.04, "greatest": 0.17}}]}, "structure": {"cell": {"a": 5.66, "b": 9.264, "c": 16.883}, "sites": [["Nb", "4e", 0.2404, 0, 0], ["Nb", "4i", 0, 0, 0.3456], ["Nb", "8k", 0.25, 0.25, 0.25], ["Nb", "8l", 0, 0.2709, 0.0841], ["Sn", "4f", 0.2556, 0.5, 0], ["Sn", "4i", 0, 0, 0.1675], ["Sn", "4j", 0.5, 0, 0.2949], ["Sn", "8l", 0, 0.307, 0.396]], "relaxed_in": "r²SCAN", "starting_structure": "a calculated one from the Materials Project", "slab": {"atoms": 66, "thickness_A": 14.4, "surface_cell": {"a": 5.66, "b": 16.5, "gamma": 80.1}}}, "ground_state": {"method": "r²SCAN", "program": "dft", "energy_above_hull_meV_per_atom": 0, "magnetic_order": "none"}, "notes_on_the_results": {"notes": ["The cut breaks 21.7 Nb–Sn (2.82 to 3.14 Å), 9.8 Nb–Nb (2.84 to 3.19 Å) and 8.7 Sn–Sn (3.51 to 3.62 Å) bonds per nm², for the two new faces together."]}, "run_times": {"this_property": ["The learned potential PET-OMat, first guess at the structure, which DFT may not use (22 atoms): 8 s on 4 vCPUs (AMD EPYC).", "The learned potential PET-OMat, screening and relaxations of candidate slabs, 3 runs (at most 112 atoms): from 87 s (1 face) to 4.6 min (13 faces) on 16 vCPUs (AMD EPYC), summing to 8.2 min.", "r²SCAN relaxation in a fixed cell, 3 runs (cell with vacuum): from 67 s (44 atoms, 28 k-points, 6 steps) to 4.9 min (66 atoms, 21 k-points, 6 steps) on 16 vCPUs (AMD EPYC), summing to 9.0 min.", "r²SCAN single point, 6 runs: from 74 s (44 atoms, 60 k-points, cell with vacuum) to 3.7 min (66 atoms, 40 k-points, cell with vacuum) on 16 vCPUs (AMD EPYC), summing to 12 min.", "Together these used 7.9 vCPU-hours.", "These runs were for 3 cuts of its faces together."]}}